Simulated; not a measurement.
{"material": "amorphous Si₄₀Al₃₆La₂₄ oxide", "family": "silicate glasses and oxynitrides", "design": {"base": "Si", "second": "La", "second_percent": 24, "third": "Al", "third_percent": 36, "fourth": null, "fourth_percent": 0, "nitrogen": 0}, "nominal_atomic_percent": {"Al": 13.33, "La": 8.89, "O": 62.96, "Si": 14.81}, "method": "One cell of this glass, which learned potentials quenched from the melt and DFT then relaxed. One cell's values scatter about the glass's. Springs kept the hot anions from pairing. So fast a quench leaves more disorder than a real glass has, and the composition may really crystallise or unmix. VASP then calculated the cells in r²SCAN+rVV10 at one k-point, without spin. A cell counts as relaxed if no force is over 0.15 eV/Å. A learned potential proposes how the ions follow a strain or a field, and directions in which it slides are pinned. That can leave one cell's modulus a fifth too high. The moduli are Voigt's averages, an upper bound. Neighbours are counted within 1.32 times the cation's usual distance to its three nearest anions, and their means are over the cations. The mean bond length averages each kind of bond's median. The formation energy is from the elements' crystals and molecules, whose runs had their own cutoff and k-meshes, with no correction. The electrons' responses are plain r²SCAN's. The spectrum is of independent electrons on a finer mesh, with the empty bands raised by HSE06's shift. Tauc's line is fitted where α is 30,000 to 200,000 per cm, and no gap is given where it ends well below the cells' lowest transitions. The index is at 633 nm, from ε∞ in a finite field, with that spectrum's dispersion.", "check_against_measurements": {"summary": "Against measurements on dense films and bulk glasses of oxides and oxynitrides, this method's mean error, and its root-mean-square error in a change, were: density 1% low and 5% (45 cases); Young's modulus 18% low and 21% (29 cases); index 1% high and 3% (34 cases); dielectric constant κ 3% low and 37% (76 cases); Tauc gap 13% low and 23% (31 cases, and 1 with no value). Over amorphous materials of all sorts, they were 1% high and 2% for 50 bond lengths, and 1% high and 13% for 53 coordination numbers. No formation energy or thermal conductivity was compared.", "properties": {"density": {"bar": "met", "least_change_taken_as_resolved": "12%"}, "Young's modulus": {"bar": "missed, with an error in a change of 21% (23% among films), against a bar of 11% and 64% for predicting no change", "least_change_taken_as_resolved": "26%"}, "refractive index": {"bar": "missed, with an error in a change of 4.1% among films, against a bar of 3.5% and 19% for predicting no change", "least_change_taken_as_resolved": "7%"}, "dielectric constant κ": {"bar": "missed, with an error in a change of 37% (45% among films), against a bar of 15% and 90% for predicting no change", "least_change_taken_as_resolved": "45%"}, "Tauc gap": {"bar": "missed, with an error in a change of 23%, against a bar of 9% and 39% for predicting no change", "least_change_taken_as_resolved": "26%"}, "mean bond length": {"bar": "missed, with an error in a change of 2.7% among films, against a bar of 2% and 22% for predicting no change", "least_change_taken_as_resolved": "4%"}, "mean coordination number": {"bar": "missed, with an error in a change of 13% (15% among films), against a bar of 10% and 69% for predicting no change", "least_change_taken_as_resolved": "17%"}}}, "atoms_in_the_cell": {"Al": 13, "La": 9, "O": 63, "Si": 15}, "density_g_per_cm3": 3.773, "youngs_modulus_gpa": 80.672, "mean_coordination": 4.757, "mean_bond_length_angstrom": 1.984, "formation_energy_ev_per_atom": -3.266, "static_dielectric_constant": 10.083, "refractive_index": 1.706, "tauc_gap_ev": 6.242, "bulk_modulus_gpa": 68.86, "shear_modulus_gpa": 30.915, "electronic_dielectric_constant": 2.865, "hse06_gap_between_levels_at_gamma_ev": 5.228, "failures": [], "structure_from_the_learned_potential": {"cubic_cell_side_angstrom": 11.006, "positions_angstrom": {"Al": [[2.971, 3.084, 0.535], [0.657, 3.402, 1.32], [3.905, 3.006, 8.639], [10.819, 9.728, 6.24], [1.475, 0.4, 2.051], [9.632, 9.802, 1.502], [5.49, 1.343, 6.342], [4.761, 7.595, 6.69], [8.422, 0.778, 10.885], [9.191, 2.58, 8.223], [7.295, 3.845, 6.155], [3.218, 0.932, 4.288], [7.958, 10.315, 5.984]], "La": [[3.281, 8.248, 3.149], [0.754, 6.605, 1.111], [0.446, 0.62, 9.486], [10.032, 5.948, 5.836], [6.325, 3.488, 10.96], [8.748, 4.149, 2.88], [9.349, 8.43, 9.519], [5.422, 10.861, 9.037], [5.956, 0.087, 1.914]], "O": [[6.044, 2.768, 5.304], [6.702, 2.785, 2.641], [6.638, 7.77, 0.772], [9.061, 1.2, 9.248], [8.1, 10.763, 1.356], [5.597, 9.25, 3.2], [4.363, 10.225, 0.222], [6.849, 5.026, 7.356], [6.59, 1.11, 10.639], [7.105, 7.08, 3.316], [7.206, 5.236, 1.369], [4.552, 1.678, 3.341], [9.921, 10.571, 10.791], [1.875, 2.024, 4.34], [4.655, 4.499, 9.329], [0.371, 3.882, 3.016], [5.006, 7.569, 4.959], [0.675, 5.143, 7.768], [4.303, 3.963, 1.302], [10.976, 2.548, 7.896], [0.595, 3.843, 5.679], [8.243, 4.728, 4.98], [8.537, 2.542, 0.625], [8.278, 2.657, 6.837], [4.031, 0.657, 5.756], [3.99, 6.224, 7.436], [10.799, 8.171, 5.353], [8.989, 3.905, 9.423], [1.896, 2.068, 1.566], [6.605, 0.079, 6.828], [1.68, 10.63, 0.469], [9.947, 8.207, 0.695], [6.874, 9.138, 9.692], [10.106, 6.475, 3.518], [4.937, 6.412, 2.071], [10.146, 4.564, 0.874], [2.678, 8.204, 0.798], [2.618, 9.55, 9.398], [1.478, 7.615, 7.756], [0.052, 6.773, 9.766], [7.361, 6.562, 9.564], [3.706, 8.962, 7.129], [2.652, 5.833, 2.783], [0.111, 10.869, 5.003], [1.125, 10.067, 7.415], [4.842, 7.159, 9.858], [1.81, 4.393, 0.495], [2.534, 6.037, 9.56], [4.742, 4.361, 3.76], [6.302, 7.633, 7.477], [9.32, 9.923, 7.102], [9.537, 9.151, 3.171], [2.506, 3.226, 7.641], [2.693, 10.7, 3.125], [10.159, 2.13, 4.181], [0.993, 8.18, 2.978], [10.698, 0.264, 2.444], [5.148, 2.028, 7.94], [7.383, 8.827, 5.259], [8.497, 0.229, 4.524], [3.58, 2.204, 10.175], [10.976, 2.506, 10.853], [8.86, 6.855, 7.551]], "Si": [[6.34, 7.7, 10.19], [4.033, 5.106, 2.486], [2.881, 9.595, 0.04], [6.353, 8.233, 4.234], [7.324, 6.459, 7.871], [4.064, 5.981, 9.009], [10.558, 8.047, 3.701], [0.587, 2.917, 4.303], [2.292, 9.029, 7.87], [6.544, 6.605, 1.884], [5.508, 2.924, 3.719], [10.011, 0.464, 4.019], [9.637, 3.443, 10.81], [1.019, 3.604, 7.27], [1.186, 6.356, 8.744]]}}, "structure_relaxed_by_dft": {"cubic_cell_side_angstrom": 11.008, "positions_angstrom": {"Al": [[2.982, 3.086, 0.52], [0.67, 3.404, 1.317], [3.909, 3.017, 8.635], [10.812, 9.731, 6.26], [1.479, 0.404, 2.053], [9.634, 9.818, 1.511], [5.5, 1.352, 6.343], [4.758, 7.595, 6.685], [8.431, 0.789, 10.904], [9.189, 2.566, 8.221], [7.304, 3.83, 6.148], [3.232, 0.927, 4.283], [7.951, 10.314, 6.008]], "La": [[3.283, 8.245, 3.15], [0.754, 6.6, 1.12], [0.456, 0.623, 9.497], [10.052, 5.952, 5.838], [6.356, 3.515, 10.922], [8.754, 4.148, 2.873], [9.334, 8.418, 9.542], [5.427, 10.889, 9.039], [5.947, 0.096, 1.908]], "O": [[6.048, 2.768, 5.297], [6.719, 2.8, 2.645], [6.642, 7.78, 0.758], [9.065, 1.203, 9.266], [8.104, 10.786, 1.378], [5.597, 9.252, 3.188], [4.369, 10.225, 0.217], [6.844, 5.004, 7.351], [6.598, 1.137, 10.651], [7.106, 7.082, 3.311], [7.215, 5.244, 1.348], [4.56, 1.679, 3.332], [9.928, 10.581, 10.809], [1.881, 2.013, 4.319], [4.653, 4.508, 9.333], [0.371, 3.87, 3.01], [5.005, 7.567, 4.953], [0.66, 5.132, 7.782], [4.315, 3.963, 1.289], [10.971, 2.545, 7.903], [0.605, 3.834, 5.681], [8.278, 4.714, 4.993], [8.554, 2.55, 0.639], [8.26, 2.627, 6.844], [4.045, 0.659, 5.753], [3.982, 6.226, 7.429], [10.791, 8.182, 5.358], [8.972, 3.897, 9.425], [1.909, 2.067, 1.555], [6.597, 0.078, 6.841], [1.683, 10.637, 0.467], [9.943, 8.22, 0.709], [6.859, 9.144, 9.672], [10.111, 6.482, 3.514], [4.941, 6.413, 2.06], [10.158, 4.574, 0.867], [2.674, 8.205, 0.805], [2.612, 9.535, 9.404], [1.463, 7.61, 7.75], [0.045, 6.78, 9.775], [7.334, 6.547, 9.561], [3.694, 8.958, 7.123], [2.653, 5.837, 2.782], [0.123, 10.866, 5.019], [1.111, 10.068, 7.441], [4.822, 7.171, 9.859], [1.822, 4.397, 0.492], [2.522, 6.029, 9.559], [4.739, 4.362, 3.756], [6.298, 7.614, 7.468], [9.312, 9.906, 7.121], [9.533, 9.164, 3.178], [2.509, 3.22, 7.637], [2.707, 10.697, 3.116], [10.163, 2.126, 4.201], [0.989, 8.198, 2.979], [10.707, 0.268, 2.458], [5.16, 2.049, 7.936], [7.371, 8.839, 5.262], [8.506, 0.225, 4.558], [3.573, 2.198, 10.157], [10.987, 2.513, 10.851], [8.862, 6.832, 7.556]], "Si": [[6.324, 7.706, 10.178], [4.036, 5.105, 2.474], [2.882, 9.595, 0.042], [6.35, 8.237, 4.231], [7.32, 6.44, 7.867], [4.053, 5.988, 9.006], [10.555, 8.057, 3.704], [0.594, 2.909, 4.302], [2.283, 9.025, 7.876], [6.55, 6.615, 1.872], [5.515, 2.93, 3.714], [10.017, 0.461, 4.038], [9.645, 3.449, 10.808], [1.017, 3.6, 7.273], [1.174, 6.355, 8.746]]}}, "run_times": ["melt and quench on the learned potential PET-MAD-S 1.6 (with VASP's single points, to correct its pressure), 6 runs (97 to 100 atoms): 2,957 to 5,355 s each on 4 vCPUs (AMD EPYC, Intel Xeon).", "r²SCAN+rVV10 relaxation in VASP, 6 runs (97 to 100 atoms): 351 to 977 s each on 16 vCPUs (AMD EPYC, Intel Xeon).", "r²SCAN response to a field in VASP, 4 runs (97 to 100 atoms): 1,304 to 2,013 s each on 16 vCPUs (AMD EPYC, Intel Xeon).", "r²SCAN+rVV10 force constants in VASP, 4 runs (97 to 100 atoms): 506 to 671 s each on 16 vCPUs (AMD EPYC, Intel Xeon).", "r²SCAN+rVV10 elastic constants in VASP, 6 runs (97 to 100 atoms): 828 to 1,638 s each on 16 vCPUs (AMD EPYC, Intel Xeon).", "HSE06 levels in VASP, 4 runs (97 to 100 atoms): 129 to 437 s each on 16 vCPUs (AMD EPYC, Intel Xeon).", "r²SCAN optical spectrum in VASP, 4 runs (97 to 100 atoms): 562 to 812 s each on 16 vCPUs (AMD EPYC, Intel Xeon)."]}